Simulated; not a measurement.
{"formula": "Rh5Zn2SiB2", "space_group": "P4/mbm", "property": "Bader charges", "method": {"name": "r²SCAN, with Bader's analysis of the density", "program": "our DFT code", "known_error": "In our tests on over 100 crystals, our DFT code's and VASP's mean charges of an element differed by 0.01 e in the median, and by about 0.3 e at most, in perchlorates, where our DFT code's match a calculation with all the electrons."}, "notes": ["Sites are numbered by element in the order of the structure's list, and are given only where an element's atoms differ by 0.05 e or more.", "A Bader charge is not an oxidation state: in a salt it's usually smaller, and in an alloy it also counts how the atoms share the space.", "Our own script averages the atoms' charges, and gives any maximum of the density on a bond between two like atoms of a non-metal or metalloid to those atoms.", "Electrons between the atoms, as in an electride, count as an atom's unless the density has a maximum there."], "values": {"mean_charges_e": {"Rh": -0.45, "Zn": 0.68, "Si": 0.75, "B": 0.06}, "charges_of_unlike_sites_e": {"Rh1": -0.38, "Rh2": -0.46}, "mean_basin_volumes_Å3": {"Rh": 15.1, "Zn": 10.8, "Si": 10.1, "B": 6.7}}, "structure": {"cell": {"a": 9.219, "c": 2.838}, "sites": [["Rh", "2c", 0, 0.5, 0.5], ["Rh", "8j", 0.0775, 0.2062, 0.5], ["Zn", "4g", 0.1736, 0.6736, 0], ["Si", "2a", 0, 0, 0], ["B", "4g", 0.373, 0.873, 0]], "relaxed_in": "r²SCAN", "starting_structure": "a calculated one from the Alexandria database"}, "ground_state": {"method": "r²SCAN", "program": "our DFT code", "energy_above_hull_meV_per_atom": 28, "magnetic_order": "none"}, "run_times": {"this_property": ["Our DFT code, r²SCAN single point with Bader charges (20 atoms, 352 k-points): 39 s on 16 vCPUs (Intel Xeon)."]}}